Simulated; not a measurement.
{"formula": "CsAcS2", "space_group": "R-3m", "property": "band gap", "method": {"name": "HSE06, without phonons or spin–orbit coupling, but for the values that name the coupling", "program": "dft", "known_error": "In our tests on 150 semiconductors to which it gave 1 to 4 eV, HSE06 missed the measured gap by 0.3 eV on average, and was up to about 1 eV too narrow in ionic ones."}, "notes": ["HSE06's band edges were sought on its k-mesh, at points where the ground state's bands lie at or near their edges, and where its own levels pointed to a narrower gap. So a place that symmetry doesn't fix is usually taken from those bands, and is only rough.", "The change that spin–orbit coupling makes to the gap is from HSE06 made self-consistent with it.", "In our tests on 16 gaps under 4 eV, HSE06 with the coupling was 0.2 eV narrower than measured on average, and it can be 1 eV narrower in an ionic crystal.", "Coordinates of k are in the reciprocal axes of the conventional cell."], "values": {"band_gap_eV": 3.57, "gap_type": "indirect", "valence_top_at": "near k = (0.25, 0, 1)", "conduction_bottom_at": "zone-boundary point k = (0, 0.5, 1)", "least_direct_gap_eV": 3.68, "least_direct_gap_at": "zone-boundary point k = (0, 0.5, 1)", "band_gap_with_spin_orbit_eV": 3.5, "gap_type_with_spin_orbit": "indirect, but nearly direct", "least_direct_gap_with_spin_orbit_eV": 3.52}, "structure": {"cell": {"a": 4.453, "c": 24.172}, "sites": [["Cs", "3a", 0, 0, 0], ["Ac", "3b", 0, 0, 0.5], ["S", "6c", 0, 0, 0.2316]], "relaxed_in": "r²SCAN+rVV10", "starting_structure": "a calculated one from the Open Quantum Materials Database"}, "ground_state": {"method": "r²SCAN+rVV10", "program": "dft", "energy_above_hull_meV_per_atom": 0, "band_gap_eV": 2.95, "band_gap_with_spin_orbit_eV": 2.9, "magnetic_order": "none"}, "run_times": {"this_property": ["HSE06 single point with band energies (4 atoms, 64 k-points, bands at 3 k-points): 7 s on 16 vCPUs (AMD EPYC).", "HSE06 single point (4 atoms, 32 k-points): 9 s on 16 vCPUs (Intel Xeon).", "HSE06+SOC single point (4 atoms, 32 k-points): 51 s on 16 vCPUs (AMD EPYC).", "Together these used 18 vCPU-minutes."]}}